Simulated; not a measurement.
{"subject": "a clean grain boundary", "material": "Cu (fcc)", "boundary": "Σ5 (001) twist boundary", "method": "Plane-wave PAW DFT in our DFT code, at 0 K, without vibrations or spin–orbit coupling. The cell is a periodic bicrystal of 75 atoms, with two equivalent boundaries about 14 Å apart. r²SCAN relaxed its atoms (to 0.01 eV/Å, from a shaken start in place of the program's test for saddles) and its third vector, with the other two held at r²SCAN's bulk lattice. The boundary's energy is the bicrystal's excess over the perfect crystal, on the same k-points in the plane. The work of separation is the energy to part one boundary into two faces in the same repeat, so it has no plastic work and no larger reconstruction. The faces are as the cut leaves them, and may keep part of the boundary. r²SCAN relaxed the faces on a coarser mesh, and their energy is on the bicrystal's. The values in PBEsol and RPBE are single points on r²SCAN's structures, scaled evenly to each method's own bulk volume. The bicrystal's mesh has 128 k-points, a Gaussian smearing of 0.15 eV is extrapolated to none, and the smooth cutoff's middle is 450 eV in r²SCAN, 450 eV in PBEsol and 450 eV in RPBE. The search for lower electronic states was on for these energies.", "search": "Potentials only proposed the structures. 11,328 trials, many with annealing, varied the grains' slide and the boundary's number of atoms, in repeats of up to 3 coincidence cells. Most ran on the learned potential NEP89, and the learned potential PET-MAD ranked the best. The first two searches, which were independent, ended on the same energy. r²SCAN relaxed 7 candidates, and this is the lowest that ended soundly, or the simplest within 0.003 J/m² plus 0.7% of it. The cut is the weakest that the potential found among 64 flat and wavy ones.", "lab_check": "This sort missed its lab check, of clean boundaries in metals. The median of three of our higher-energy boundaries stood for a polycrystal. The energies were measured hot, and ours are at 0 K. Works of separation are unchecked.", "our_tests": "These are of samples from all our crystals. Of 62 boundaries searched again, about three times as long and from other seeds, 4 fell by 3 to 5% in energy and no other by over 1%. In 30, grains 1.7 times as thick changed the energy by 1.3% on average (at most 6.5%), and the excess volume by 0.03 Å (10% of its mean). Relaxing 13 again, with no symmetry and the program's own tolerances and test for saddles, left 12 within 0.5%, while one grain of the other transformed. On six, VASP's r²SCAN was within 3% of our DFT code's in the work of separation, and in the energy within 4%, or 0.003 J/m² for a twin of 0.02.", "geometry": {"disorientation_deg": 36.9, "lower_grain's_directions": {"x": "[310]", "y": "[-130]"}, "r²SCAN_lattice_constants_A": [3.576, 3.576, 3.576], "in_series": ["twist on (001), at 36.9° (the twist angle)"]}, "boundary_energy_J_m2": {"r²SCAN": 0.824, "PBEsol": 0.859, "RPBE": 0.67}, "work_of_separation_J_m2": {"r²SCAN": 2.66, "PBEsol": 2.8, "RPBE": 1.84}, "agreement": "The methods agree on the sign of the boundary's energy, and span 23% of r²SCAN's value. The methods agree on the sign of the work of separation, and span 36% of r²SCAN's value.", "r²SCAN_form": {"about": "A bond joins atoms within 3.05 Å. An atom is disturbed if its nearest shells, of twelve or more atoms, lie, as a root mean square, over a tenth of the shortest bond from their places in either grain. A hole's radius is the distance from its middle to the nearest nucleus. Counts are for one boundary.", "excess_volume_A3_per_A2": 0.3, "repeat_in_coincidence_cells": 1, "repeat's_area_A2": 32.0, "the_boundary's_plane_is": "no mirror or glide plane", "disturbed_atoms_per_nm2": 31.3, "net_bonds_missing_per_nm2": 25.0, "bonds_cut_in_separation_per_nm2": 37.5, "shortest_distances_A": {"bicrystal": {"Cu–Cu": 2.35}, "bulk": {"Cu–Cu": 2.53}}, "roomiest_hole's_radius_A": {"bicrystal": 1.87, "bulk": 1.79}}, "r²SCAN_sites": {"about": "The 2 most disturbed of the boundary's unlike sites, and then the bulk's.", "columns": ["element", "height_over_the_boundary_A", "in_each_repeat", "bonds", "shortest_bond_A", "mean_bond_A", "voronoi_volume_A3", "bader_charge_e"], "rows": [["Cu", 0.86, 2, 12, 2.6, 2.62, 13.0, 0.04], ["Cu", 1.08, 8, 10, 2.35, 2.5, 12.2, -0.01], ["Cu", "bulk", null, 12, 2.53, 2.53, 11.4, 0.0]]}, "r²SCAN_other_forms": [{"repeat_in_coincidence_cells": 2, "boundary_energy_J_m2": 0.828, "excess_volume_A3_per_A2": 0.29}, {"repeat_in_coincidence_cells": 3, "boundary_energy_J_m2": 0.837, "excess_volume_A3_per_A2": 0.29}], "r²SCAN_structure": {"about": "The relaxed bicrystal, in Cartesian Å. One boundary lies at z = 13.71, and the other at about -1.", "cell": [[5.654, 0.0, 0.0], [0.0, 5.654, 0.0], [-2.822, -0.526, 27.417]], "atoms": ["Cu 1.96 0.35 0.18", "Cu 5.44 4.82 0.18", "Cu 0.78 2.52 0.18", "Cu 4.26 1.35 0.19", "Cu 1.44 4.23 1.92", "Cu 2.55 2.00 1.92", "Cu 3.66 5.35 1.92", "Cu 4.78 3.12 1.92", "Cu 0.28 0.85 1.98", "Cu -0.28 4.80 3.72", "Cu 4.23 1.41 3.72", "Cu 0.85 2.55 3.72", "Cu 1.99 0.28 3.72", "Cu 3.11 3.67 3.73", "Cu 0.28 0.85 5.50", "Cu 2.54 1.98 5.51", "Cu 4.81 3.11 5.51", "Cu 1.41 4.24 5.51", "Cu 3.68 5.37 5.51", "Cu 4.24 1.41 7.30", "Cu 1.98 0.28 7.30", "Cu 0.85 2.54 7.30", "Cu 3.11 3.67 7.30", "Cu -0.28 4.81 7.31", "Cu 2.54 1.98 9.08", "Cu 3.67 5.37 9.09", "Cu 1.42 4.24 9.09", "Cu -0.85 3.10 9.09", "Cu 0.28 0.86 9.09", "Cu -0.28 4.81 10.83", "Cu 3.10 3.65 10.89", "Cu 0.87 2.54 10.89", "Cu 1.99 0.31 10.89", "Cu 4.22 1.42 10.90", "Cu 1.39 4.31 12.63", "Cu -0.78 3.13 12.63", "Cu 0.22 0.83 12.63", "Cu 3.69 5.30 12.63", "Cu 2.55 1.99 12.85", "Cu -0.28 4.82 14.56", "Cu 0.87 1.50 14.78", "Cu 2.05 3.67 14.78", "Cu 3.05 0.32 14.79", "Cu -1.43 2.50 14.79", "Cu 1.39 -0.27 16.52", "Cu 0.28 3.15 16.52", "Cu -0.83 0.84 16.52", "Cu 3.70 4.27 16.52", "Cu 2.55 2.00 16.58", "Cu 3.11 0.29 18.32", "Cu 0.84 1.43 18.32", "Cu 1.98 3.70 18.32", "Cu -1.40 2.56 18.32", "Cu -0.28 4.82 18.33", "Cu 2.55 2.00 20.10", "Cu -1.97 4.26 20.11", "Cu 1.42 -0.26 20.11", "Cu -0.85 0.87 20.12", "Cu 0.29 3.13 20.13", "Cu 3.11 0.30 21.90", "Cu 1.99 3.69 21.91", "Cu 0.85 1.43 21.91", "Cu -1.42 2.56 21.91", "Cu -0.28 4.83 21.91", "Cu 0.29 3.13 23.65", "Cu -0.87 0.86 23.71", "Cu -1.99 4.28 23.71", "Cu 1.44 -0.25 23.71", "Cu 2.55 1.97 23.71", "Cu -1.39 2.63 25.44", "Cu -0.22 4.80 25.44", "Cu 0.78 1.45 25.45", "Cu 1.96 3.62 25.45", "Cu -2.54 0.31 25.67", "Cu 0.28 3.14 27.38"]}, "run_times": ["search for the boundary's low forms, on the learned potential NEP89 (in LAMMPS) and the learned potential PET-MAD, 5 runs: 1,208 to 1,569 s each on 16 vCPUs (AMD EPYC, Intel Xeon).", "r²SCAN relaxation of the bulk, in our DFT code (1 atoms): 13 s on 16 vCPUs (AMD EPYC).", "r²SCAN relaxation of one form of the boundary, with single points of it and of the perfect crystal, in our DFT code, 3 runs (150 to 210 atoms): 287 to 417 s each on 32 vCPUs (AMD EPYC).", "r²SCAN relaxation of one form of the boundary, with single points of it and of the perfect crystal, in our DFT code, 4 runs (75 atoms): 239 to 293 s each on 16 vCPUs (AMD EPYC).", "search for the boundary's lowest vacancy and self-interstitial, on the search's potentials (150 atoms): 81 s on 16 vCPUs (Intel Xeon).", "r²SCAN relaxation of the boundary's supercell, in our DFT code, 2 runs (150 atoms): 42 to 64 s each on 16 vCPUs (AMD EPYC).", "search for the weakest cut, on the learned potential PET-MAD (75 atoms): 50 s on 16 vCPUs (Intel Xeon).", "r²SCAN relaxation and single point of the cleaved cell, in our DFT code (75 atoms): 559 s on 16 vCPUs (AMD EPYC).", "r²SCAN single points of the bicrystal and the perfect crystal, in our DFT code (75 atoms): 779 s on 16 vCPUs (AMD EPYC).", "PBEsol relaxation of the bulk, in our DFT code (1 atoms): 12 s on 16 vCPUs (AMD EPYC).", "PBEsol single points of the bicrystal and the perfect crystal, in our DFT code (75 atoms): 355 s on 16 vCPUs (AMD EPYC).", "PBEsol single point of the cleaved cell, in our DFT code (75 atoms): 346 s on 16 vCPUs (AMD EPYC).", "RPBE relaxation of the bulk, in our DFT code (1 atoms): 13 s on 16 vCPUs (AMD EPYC).", "RPBE single points of the bicrystal and the perfect crystal, in our DFT code (75 atoms): 415 s on 16 vCPUs (AMD EPYC).", "RPBE single point of the cleaved cell, in our DFT code (75 atoms): 349 s on 16 vCPUs (AMD EPYC).", "r²SCAN single points of the bicrystal and the perfect crystal, in our DFT code, 2 runs (150 to 210 atoms): 796 to 1,010 s each on 32 vCPUs (AMD EPYC)."]}